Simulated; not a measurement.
{"formula": "Y4N2Te2S", "space_group": "C2/m", "property": "relaxed structure and formation energy", "method": {"name": "r²SCAN", "program": "dft", "known_error": "On compounds other than oxides and halides in our tests, it missed measured formation enthalpies by 0.06 eV per atom and volumes by 1.6% on average. Its competing phases and elements may have used any of our builds. Put on one zero, their energies agreed within 0.13 meV per atom in nine of ten, but about one magnetic run in fifty ended in another state."}, "notes": ["A learned potential took the relaxation's first steps, and DFT finished it. No distortion of lower symmetry was looked for, except any that an order of spins or orbitals brings, so the crystal may be unstable against one.", "The values with spin–orbit coupling rest on a further run, with no atom moved. All the others leave it out.", "The hull is built from a list of measured and predicted phases of these elements, in the same method. Most of those were relaxed by a learned potential and then loosely by DFT, which in a few left the potential's cell as it was.", "In our tests the cohesive energies of 22 transition metals missed by 0.4 eV per atom on average, and a compound carries its elements' errors in proportion.", "A label such as Y1 counts that element's sites, in the structure's order.", "Our list of phases has no other structure of this formula, so none was compared."], "caution": "Some of these results are doubtful; see the notes after them.", "structure": {"cell": {"a": 15.262, "b": 3.979, "c": 7.216, "beta": 106.86}, "sites": [["Y", "4i", 0.2095, 0, 0.1488], ["Y", "4i", 0.454, 0, 0.2244], ["N", "4i", 0.3257, 0, 0.0124], ["Te", "4i", 0.1324, 0, 0.5354], ["S", "2a", 0, 0, 0]], "relaxed_in": "r²SCAN", "before_relaxation": {"source": "a calculated one from the Alexandria database", "space_group": "C2/m", "cell": {"a": 15.31, "b": 3.993, "c": 7.248, "beta": 106.89}, "sites": [["Y", "4i", 0.2094, 0, 0.1487], ["Y", "4i", 0.455, 0, 0.2256], ["N", "4i", 0.3257, 0, 0.0123], ["Te", "4i", 0.1319, 0, 0.5346], ["S", "2a", 0, 0, 0]]}}, "values": {"formation_energy_eV_per_atom": -1.924, "energy_above_hull_meV_per_atom": 37, "cohesive_energy_eV_per_atom": 5.65, "band_gap_eV": 0.68, "gap_is_direct": false, "least_direct_gap_eV": 0.74, "density_g_per_cm3": 5.31, "volume_Å3_per_atom": 23.3, "magnetic_order": "none", "formation_energy_with_spin_orbit_eV_per_atom": -1.92, "band_gap_with_spin_orbit_eV": 0.65, "least_direct_gap_with_spin_orbit_eV": 0.71, "dimensions_of_bonding": 3, "is_polar": false, "nearest_neighbours_Å": {"Y–N": 2.11, "Y–S": 2.78, "Y–Te": 3.17}, "neighbours": {"Y1": "3 N (1 at 2.26 and 2 at 2.29 Å), 1 S at 3.06 Å, 3 Te (1 at 3.33 and 2 at 3.43 Å) and 2 Y at 3.41 Å", "Y2": "1 N at 2.11 Å, 2 S at 2.78 Å and 4 Te (2 at 3.17 and 2 at 3.59 Å)", "N": "4 Y (1 at 2.11, 1 at 2.26 and 2 at 2.29 Å)", "Te": "7 Y at 3.17 to 3.59 Å", "S": "6 Y (4 at 2.78 and 2 at 3.06 Å)"}, "lowest_mixture_of_other_formulas": [{"formula": "Y4N2Te3", "space_group": "P2_1/c", "share_of_atoms": 0.667, "formation_energy_eV_per_atom": -1.822, "structure_is_by_analogy": true}, {"formula": "Y4N2S3", "space_group": "C2/m", "share_of_atoms": 0.333, "formation_energy_eV_per_atom": -2.239, "structure_is_from": "the Materials Project"}], "energy_above_that_mixture_meV_per_atom": 37}, "notes_on_the_results": {"notes": ["With a gap as narrow as this crystal's, r²SCAN can put the wrong valley lowest, as it does in Ge.", "Through its 3 N, 3 Te and 1 S, Y1 shares a face with 1 Y, edges with 11 Y, and corners with 7 Y. Through its 1 N, 4 Te and 2 S, Y2 shares faces with 4 Y, edges with 8 Y, and corners with 8 Y.", "The formation energy is relative to hcp Y (ferromagnetic in r²SCAN, unlike the real metal; the moments lower that metal by about 40 meV per Y atom), N₂ molecules, trigonal Te and orthorhombic S₈.", "No moments survive from a start with parallel spins.", "The band gap is indirect, from a point near k = (0.54, 0, 0.34) to the zone-boundary point k = (1, 0, −0.5). At their nearest, the two edges' k-points lie 0.28 Å⁻¹ apart. The least direct gap lies at a point near k = (0.59, 0, 0.36). Here k is in the reciprocal axes of the conventional cell.", "Without spin–orbit coupling, a narrow gap in r²SCAN of a compound of Sb, Te, Hg or Tl can be too wide as well as too narrow."]}, "run_times": {"relaxation_and_ground_state": ["The learned potential PET-MAD, first guess at the structure, which DFT may not use (9 atoms): 13 s on 4 vCPUs (AMD EPYC).", "r²SCAN single point, 4 runs (9 atoms): from 8 s (64 k-points) to 13 s (48 k-points, spin-polarised) on 4 vCPUs (AMD EPYC), summing to 45 s.", "r²SCAN relaxation (9 atoms, 96 k-points, 6 steps): 8 s on 16 vCPUs (AMD EPYC).", "r²SCAN single point with band energies (9 atoms, 120 k-points, bands at 197 k-points): 11 s on 16 vCPUs (AMD EPYC).", "r²SCAN single point with band energies, 2 runs (9 atoms, 120 k-points): 12 s (bands at 22 k-points) and 15 s (bands at 39 k-points) on 4 vCPUs (AMD EPYC).", "r²SCAN+SOC single point with band energies (9 atoms, 64 k-points, bands at 12 k-points): 10 s on 16 vCPUs (AMD EPYC).", "Together these used 13 vCPU-minutes."]}}